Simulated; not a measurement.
{"formula": "CrIr2", "space_group": "Pnma", "property": "Bader charges", "method": {"name": "r²SCAN, with Bader's analysis of the density", "program": "our DFT code", "known_error": "In our tests on over 100 crystals, our DFT code's and VASP's mean charges of an element differed by 0.01 e in the median, and by about 0.3 e at most, in perchlorates, where our DFT code's match a calculation with all the electrons."}, "notes": ["A Bader charge is not an oxidation state: in a salt it's usually smaller, and in an alloy it also counts how the atoms share the space.", "Our own script averages the atoms' charges, and gives any maximum of the density on a bond between two like atoms of a non-metal or metalloid to those atoms.", "Electrons between the atoms, as in an electride, count as an atom's unless the density has a maximum there.", "The values leave out spin–orbit coupling.", "The remaining notes are on the crystal's structure and ground state.", "r²SCAN puts the magnetic metals Cr, Fe and Co too low in energy beside many of their compounds, so one that has been made can seem unstable, most of all where that element is among its competing phases.", "r²SCAN can give a metal moments that are too large, or that the real one lacks, and can choose the wrong order."], "structure": {"cell": {"a": 4.707, "b": 4.269, "c": 8.119}, "sites": [["Cr", "4c", 0.1676, 0.25, 0.1642], ["Ir", "4c", 0.1606, 0.25, 0.8324], ["Ir", "4c", 0.1642, 0.25, 0.4978]], "relaxed_in": "r²SCAN", "starting_structure": "a calculated one from the Alexandria database"}, "values": {"mean_charges_e": {"Cr": 1.01, "Ir": -0.5}, "mean_basin_volumes_Å3": {"Cr": 9.1, "Ir": 15.8}}, "ground_state": {"method": "r²SCAN", "program": "our DFT code", "energy_above_hull_meV_per_atom": 71, "magnetic_order": "antiferromagnetic"}, "run_times": {"this_property": ["Our DFT code, r²SCAN single point with Bader charges (12 atoms, 560 k-points, spin-polarised): 84 s on 16 vCPUs (AMD EPYC)."]}}